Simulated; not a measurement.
{"formula": "Ni2ZnAs", "space_group": "P2_1/c", "property": "electric field gradients and quadrupole couplings", "method": {"name": "r²SCAN", "program": "our DFT code", "known_error": "In our tests on 74 crystals, 83 quadrupole couplings of various elements lay typically 10% from the measured ones, and within 25% four times in five, though small ones can be far off."}, "notes": ["The gradients are for atoms at rest. Vzz is the tensor's principal value of largest size. A coupling is the size of eQVzz/h, for the isotope's tabulated quadrupole moment Q (Stone, IAEA, INDC(NDS)-0833, 2021). A site's number counts its element's sites in the structure's order."], "caution": "Some of these results are doubtful; see the notes after them.", "structure": {"cell": {"a": 6.758, "b": 5.79, "c": 5.421, "beta": 91.1}, "sites": [["Ni", "4e", 0.0866, 0.1957, 0.4898], ["Ni", "4e", 0.3477, 0.6749, 0.0057], ["Zn", "4e", 0.3817, 0.1203, 0.1951], ["As", "4e", 0.1472, 0.5584, 0.316]], "relaxed_in": "r²SCAN", "starting_structure": "a calculated one from the Alexandria database"}, "values": {"sites": {"Ni1": {"Vzz_1e21_V_per_m2": 1.07, "asymmetry": 0.53, "isotope": "61Ni", "quadrupole_coupling_size_MHz": 4.2, "highest_NQR_line_MHz": 2.2}, "Ni2": {"Vzz_1e21_V_per_m2": -2.17, "asymmetry": 0.22, "isotope": "61Ni", "quadrupole_coupling_size_MHz": 8.5, "highest_NQR_line_MHz": 4.28}, "Zn": {"Vzz_1e21_V_per_m2": 4.23, "asymmetry": 0.28, "isotope": "67Zn", "quadrupole_coupling_size_MHz": 12.5, "highest_NQR_line_MHz": 3.69}, "As": {"Vzz_1e21_V_per_m2": 8.56, "asymmetry": 0.85, "Vzz_axis": "at 59° to its shortest bond (to Ni)", "isotope": "75As", "quadrupole_coupling_size_MHz": 64.4, "highest_NQR_line_MHz": 35.9}}}, "ground_state": {"method": "r²SCAN", "program": "our DFT code", "energy_above_hull_meV_per_atom": 76, "magnetic_order": "none"}, "notes_on_the_results": {"notes": ["By Löwdin's projections, As's p orbital along the axis of Vzz holds 1.26 electrons, and the two across it 1.31 each on average. These counts move charge from anions to cations, so they compare only between sites with like neighbours, and to about 0.03 electron. In our tests an imbalance of under 0.2 electron followed the gradient poorly.", "The gradient at Ni1 and Ni2 is less sure than the known error says. In our repeats of gradients over 0.3 × 10²¹ V/m² that passed our other checks, our DFT code's and VASP's sizes differed by over a quarter at 17 of 48 sites of Ni and 12 of 44 of Ir, against 4% of all others.", "At Ni1, Ni2 and Zn, a coarser mesh of k-points may change the gradient by up to a quarter, or by 0.04 × 10²¹ V/m² where it is small.", "Where the asymmetry is near 1, Vzz's sign and axis say little."]}, "run_times": {"this_property": ["Our DFT code, r²SCAN single point with electric field gradients, 2 runs (16 atoms): 66 s (420 k-points) and 86 s (900 k-points) on 16 vCPUs (Intel Xeon).", "Our DFT code, r²SCAN single point (16 atoms, 420 k-points): 45 s on 16 vCPUs (Intel Xeon).", "Together these used 53 vCPU-minutes."]}}